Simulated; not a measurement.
{"formula": "RbYMgTe3", "space_group": "Cmcm", "property": "band gap under pressure", "method": {"name": "r²SCAN+rVV10, from cells of slightly less and more volume with the shape and atoms relaxed, at 0 K", "program": "dft", "known_error": "In our tests of r²SCAN on nine mostly stiff crystals without moments, the gap's dE/d ln V was on average 1.0 eV from the measured one and its dE/dP 7 meV per GPa, though a soft crystal's error per GPa can be many times that."}, "notes": ["The slopes leave out spin–orbit coupling, which can change them.", "The remaining notes are on the crystal's structure and ground state.", "The gap in r²SCAN+rVV10 is typically 20 to 30% too narrow, by our tests.", "With spin–orbit coupling a gap in r²SCAN+rVV10 is usually too narrow, so it needn't be nearer the real one than the gap without."], "values": {"gap_slope_with_pressure_meV_per_GPa": -108, "gap_slope_with_log_volume_eV": 2.22, "least_direct_gap_slope_with_log_volume_eV": 1.31, "hydrostatic_bulk_modulus_GPa": 20.5}, "structure": {"cell": {"a": 4.492, "b": 15.985, "c": 11.787}, "sites": [["Rb", "4c", 0, 0.2526, 0.25], ["Y", "4a", 0, 0, 0], ["Mg", "4c", 0, 0.5376, 0.25], ["Te", "4c", 0, 0.933, 0.25], ["Te", "8f", 0, 0.3713, 0.5525]], "relaxed_in": "r²SCAN+rVV10", "starting_structure": "a calculated one from the Alexandria database"}, "ground_state": {"method": "r²SCAN+rVV10", "program": "dft", "energy_above_hull_meV_per_atom": 9, "band_gap_eV": 2.0, "band_gap_with_spin_orbit_eV": 1.77, "magnetic_order": "none"}, "notes_on_the_results": {"notes": ["With 2% less and more volume (steps of 0.02 in ln V), and the shape and atoms relaxed, the pressure changes by +0.43 and −0.39 GPa, which is a bulk modulus of 20.5 GPa. Each 1% of volume changes a by 0.18%, b by 0.59% and c by 0.22%.", "The r²SCAN+rVV10 gap changes by −46 meV when squeezed and by +43 meV when stretched, so dE/d ln V is 2.22 eV and dE/dP is −108.4 meV per GPa.", "The least direct gap changes by −28 meV when squeezed and by +25 meV when stretched, so its dE/d ln V is 1.31 eV and its dE/dP is −63.8 meV per GPa."]}, "run_times": {"this_property": ["r²SCAN+rVV10 relaxation in a fixed cell, 6 runs (12 atoms, 120 k-points): from 5 s (1 step) to 11 s (4 steps) on 16 vCPUs (AMD EPYC), summing to 51 s.", "r²SCAN+rVV10 single point with band energies, 3 runs (12 atoms, 24 k-points, bands at 54 k-points): 6 to 7 s each on 16 vCPUs (AMD EPYC), summing to 20 s.", "Together these used 19 vCPU-minutes."]}}